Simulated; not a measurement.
{"material": "amorphous Nb₃₇La₃₆Hf₂₇ oxide", "nominal_atomic_percent": {"Hf": 8.99, "La": 11.98, "Nb": 12.31, "O": 66.72}, "how_its_cells_were_made": "The learned potential PET-MAD-S 1.6 cooled 6 melts of about 99 atoms (starting temperature 4200 to 4500 K) at 92 to 99 K/ps, with its pressure corrected to DFT's, to 45% of their starting temperature, and then to 300 K in a few ps. VASP, in r²SCAN+rVV10 without spin, then relaxed each glass's atoms and volume at 0 K. Springs kept the hot anions from pairing. So fast a quench leaves more disorder than a real glass has, and the composition may really crystallise or unmix.", "cell": "Number 1 of 6. One cell's values scatter about the glass's.", "atoms_in_the_cell": {"Hf": 9, "La": 12, "Nb": 12, "O": 66}, "structure": {"method": "A learned potential's quench, last relaxed in r²SCAN+rVV10 by our DFT code.", "cubic_cell_side_angstrom": 11.147, "positions_angstrom": {"Hf": [[5.36, 1.47, 1.57], [9.65, 7.54, 3.7], [0.79, 6.2, 9.05], [3.98, 4.4, 3.27], [7.23, 7.8, 8.56], [10.55, 6.24, 0.67], [5.85, 9.58, 6.36], [11.04, 8.61, 6.99], [6.56, 6.78, 4.81]], "La": [[0.88, 11.01, 3.86], [1.63, 3.36, 6.09], [5.08, 9.12, 2.35], [10.75, 9.94, 10.39], [5.61, 1.74, 5.0], [9.45, 5.38, 6.7], [7.94, 4.16, 9.91], [8.82, 0.74, 7.68], [7.47, 4.6, 2.36], [2.57, 0.12, 7.21], [2.75, 7.79, 5.29], [4.55, 5.69, 0.01]], "Nb": [[3.58, 7.73, 8.65], [5.09, 2.14, 9.09], [1.0, 5.56, 3.51], [9.41, 2.32, 4.66], [1.94, 8.12, 1.86], [1.93, 2.6, 1.4], [4.82, 4.58, 7.0], [8.03, 10.31, 3.49], [7.95, 8.07, 0.78], [0.01, 2.86, 9.28], [9.28, 1.76, 1.37], [2.99, 10.73, 10.62]], "O": [[4.86, 2.39, 10.9], [9.65, 2.91, 11.12], [1.29, 6.24, 1.52], [10.42, 7.01, 8.04], [4.0, 3.85, 5.25], [9.76, 9.66, 3.76], [0.28, 7.55, 10.59], [2.15, 1.0, 0.26], [9.49, 3.22, 8.24], [4.05, 0.48, 9.19], [2.01, 1.21, 5.23], [1.21, 3.23, 10.88], [5.42, 7.17, 9.06], [2.91, 6.2, 3.54], [6.85, 1.81, 8.8], [4.18, 2.63, 7.38], [1.29, 2.07, 8.11], [10.33, 5.7, 2.78], [9.84, 0.08, 0.92], [7.39, 1.86, 1.13], [0.68, 7.74, 3.49], [0.39, 1.86, 2.22], [6.21, 7.47, 0.92], [3.78, 6.08, 6.96], [7.99, 5.97, 8.51], [10.63, 5.06, 10.2], [7.33, 10.53, 5.25], [8.32, 8.55, 10.19], [1.78, 3.83, 3.4], [3.61, 8.86, 10.06], [0.99, 5.84, 5.34], [10.41, 1.1, 9.4], [8.5, 6.11, 0.64], [1.65, 10.41, 9.29], [9.23, 3.15, 2.88], [6.35, 5.02, 6.11], [2.81, 6.16, 9.53], [1.59, 9.62, 0.8], [10.51, 3.7, 5.27], [1.25, 9.64, 5.84], [6.96, 7.69, 6.56], [8.8, 0.85, 3.31], [2.77, 9.24, 3.23], [0.63, 4.52, 7.95], [7.51, 9.77, 1.65], [7.6, 8.17, 3.55], [5.15, 8.35, 4.73], [10.02, 9.9, 8.0], [3.3, 4.22, 1.38], [4.02, 8.9, 7.17], [3.42, 1.79, 2.34], [3.58, 7.61, 1.27], [9.77, 8.07, 1.57], [5.55, 5.72, 3.37], [6.91, 9.8, 8.03], [1.71, 7.78, 7.81], [10.29, 0.93, 5.52], [9.95, 7.71, 5.63], [5.97, 0.23, 3.11], [7.88, 2.41, 5.68], [5.38, 4.22, 8.84], [5.59, 3.06, 2.97], [4.54, 10.85, 0.76], [4.76, 0.08, 6.18], [8.36, 5.94, 4.43], [6.39, 4.55, 0.42]]}}, "density": {"method": "The volume that VASP's r²SCAN+rVV10 gave after the learned potential's quench.", "known_error": "It was 4% from the measured density (root mean square) in 45 oxide glasses and dense films.", "g_per_cm3": 6.53}, "thermal_conductivity": {"method": "Calculated by the harmonic theory of Allen and Feldman, in r²SCAN+rVV10 without spin, by our plane-wave PAW DFT code. That relaxed the cell's atoms again at its volume, to 0.003 eV/Å, and found its force constants by perturbation theory, at 500 eV and Γ. They were interpolated to 4×4×4 wavevectors, with the long-ranged forces of the Born charges. A mode's diffusivity sums its couplings to the others by the heat flux, and we gave that sum's delta function a Gaussian's standard deviation of 1 meV, which is four spacings of the lower half of the modes. The modes have Bose–Einstein statistics, and the structure is frozen at every temperature. Anharmonicity, the long free paths of sound waves, any electrons' heat and a film's interfaces are left out.", "known_error": "It usually reads low, and it failed its check on films. For about 55 bulk oxide glasses at room temperature, it gave a median 0.8 of the measured value, and 0.65 to 1.1 for eight in ten. About a quarter of those were measured as diffusivities, which we multiplied by our own heat capacities. For 19 oxide and nitride films the median was 0.8 too, but that range was 0.5 to 1.6, and it predicted the changes between one laboratory's films no better than assuming none. In–Zn and In–Ga–Zn oxides read 0.45 to 0.75, and no oxide of Hf or Zr could be checked. Other temperatures are nearly unchecked, and the cold values can be much lower still, as Si₃N₄'s was at 100 K.", "at_300_k_w_per_m_k": 0.769, "along_x_y_and_z_at_300_k_w_per_m_k": [0.791, 0.755, 0.762], "by_temperature_w_per_m_k": {"100 K": 0.403, "150 K": 0.541, "200 K": 0.643, "250 K": 0.717, "300 K": 0.769, "400 K": 0.836, "500 K": 0.873, "600 K": 0.896}}, "dielectric_response": {"method": "Perturbation theory in r²SCAN+rVV10 by our DFT code, on a shifted 2×2×2 mesh, with the ions' part from the harmonic modes at Γ. One soft mode can dominate that part in a cell.", "known_error": "These weren't themselves checked against measurements. In 356 oxide cells both constants were a median 2% above those of a method in VASP, whose static constant erred by about 25% against measured oxides. That one was 1.6 to 1.8 times too high for five of nine films with much La or Zr, and only 0.4 to 0.6 of the four highest measured constants, those of Nb₂O₅, SrTa₂O₆, LaLuO₃ and a bismuth borate.", "electronic_dielectric_constant": 4.47, "static_dielectric_constant": 24.1, "mean_born_charges_e": {"Hf": 5.02, "La": 4.36, "Nb": 5.68, "O": -2.51}}, "run_times": ["r²SCAN+rVV10 relaxation, perturbation theory with a field and Allen–Feldman sums in our DFT code (99 atoms): 1,275 s on 16 vCPUs (Intel Xeon)."]}